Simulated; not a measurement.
{"material": "LaGa₀.₇₅Sc₀.₂₅O₃/LaScO₃ on SrSnO₃(001)", "family": "junctions of perovskite oxides", "design": {"substrate": "SrSnO3", "face": "001", "first": "LaGa0.75Sc0.25O3", "second": "LaScO3"}, "junction": "LaGa₀.₇₅Sc₀.₂₅O₃/LaScO₃ on SrSnO₃(001)", "structure": "perovskite", "substrate": "SrSnO₃", "face": "(001)", "method": {"program": "dft", "version": "0.2.0 for most permittivities and relaxations of superlattices", "settings": "PAW at 520 eV. Each layer is relaxed in r²SCAN as a strained bulk crystal. Its band edges are those of a dielectric-dependent hybrid, which is PBE0 with its share of exact exchange set once to the inverse of the layer's electronic permittivity in r²SCAN. r²SCAN adds the shifts from a finer k-mesh and from spin–orbit coupling. The potentials at the atoms of an r²SCAN superlattice line up the two layers, whose middles are held while the interfaces relax, and the barriers are the mean of its two interfaces'."}, "check_against_measurements": {"summary": "The barrier for holes was compared with five measured junctions (Schafranek et al., 2011; Treske et al., 2015; Baniecki et al., 2017; Kim et al., 2019; Hoffmann et al., 2026), which are too few for a verdict. Two of the five are photoemission values that their authors think 0.3 and 0.4 eV too small, and two more junctions were left out since laboratories disagree. Its mean error was 0.58 eV in a value, more than the measured values' mean size of 0.34 eV, and 0.43 eV in a change between two junctions, which beats predicting no change (0.73 eV) only through one of the five. Two barriers calculated as 1.1 eV were measured as 0.16 and 0.30 eV, and one calculated as −0.54 eV as 0.15 eV. HSE06, which hadn't been chosen beforehand, did better on the same five, with 0.37 eV in a value and 0.16 eV in a change. The barrier for electrons did worse than predicting no change, with a mean error of 1.2 eV on six junctions, whose values were derived from valence offsets and gaps, or from tunnelling fits that their authors call underestimates (Kim et al., 2017 and 2019; Cho et al., 2021). Alloys and the gaps are unchecked.", "properties": {"barrier for holes": {"bar": "missed, with too few cases, an error in a change of 0.43 eV, against a bar of 0.35 and 0.73 for predicting no change, and an error in a value of 0.58 eV, against a bar of 0.17", "least_change_taken_as_resolved": "0.75 eV"}}, "failed": {"barrier for electrons": "an error in a change of 0.83 eV, against a bar of 0.13 and 0.27 for predicting no change"}}, "warnings": "An alloy is one small ordered cell, the interfaces are undoped, and the atoms don't vibrate. Whether a layer could be grown, or would relax its strain, separate or take another structure, is untested. Each bulk layer keeps a centre of inversion, so a ferroelectric is calculated unpolarised. The superlattice's free planes can polarise. In five junctions with a titanate, barring their moves in the plane changed the r²SCAN line-up by up to 0.05 eV. Relaxed in the DFT code's r²SCAN, eleven alloys' lattice constants lay from 0.1% below to 0.8% above the interpolated ones, so an alloy's strains can be out by that much. Two B cations in equal amounts are in rock-salt order, whose gap may be far from a random alloy's. The layers share an AO plane at one interface and a BO₂ plane at the other, and the barriers are the mean of the two. Those planes leave no charge even where the cations' valences differ, so any electron gas is left out.", "definitions": "The barrier for electrons is the second layer's conduction edge less the first's, and that for holes is the first's valence edge less the second's. Of the four methods, the last is the result, and the only one that the check against measurements speaks of. The substrate only sets the lattice in the plane. Strain is positive under tension, against a lattice that in an alloy is interpolated linearly between calculated ones.", "barriers_from_the_first_layer_into_the_second_eV": {"r²SCAN": {"electrons": -0.344, "holes": 0.059}, "HSE06": {"electrons": -0.022, "holes": 0.025}, "dielectric-dependent hybrid": {"electrons": -0.018, "holes": 0.033}, "that hybrid with spin–orbit coupling": {"electrons": -0.016, "holes": 0.027}}, "calculated_alignment": "between straddling and staggered, as one barrier is under 0.1 eV", "layers": [{"material": "LaGa₀.₇₅Sc₀.₂₅O₃", "is_an_ordered_model_of_an_alloy": true, "strains_along_the_cell_vectors_in_the_plane_percent": [2.84, 2.84], "principal_strains_in_the_plane_percent": [2.84, 2.84], "strain_along_the_growth_percent": -2.22, "mean_bonds_A": {"Ga–O": 2.02, "Sc–O": 2.095}, "mean_B_O_B_angles_degrees": {"in the plane": 156.4, "across the plane": 152.2}, "electronic_permittivity_r2scan": 4.64, "share_of_exact_exchange": 0.215, "orbitals_of_the_edges_r2scan": {"valence": {"O 2p": 0.959, "Ga 3d": 0.006, "La 5p": 0.022, "La 5d": 0.008}, "conduction": {"O 2s": 0.191, "O 2p": 0.11, "Ga 4s": 0.33, "Sc 4s": 0.016, "Sc 3d": 0.037, "La 5s": 0.012, "La 6s": 0.097, "La 5d": 0.08, "La 4f": 0.123}}, "gap_eV": {"r²SCAN": 4.727, "HSE06": 5.777, "dielectric-dependent hybrid": 6.161, "that hybrid with spin–orbit coupling": 6.161}, "structure_before_relaxing_A": {"symbols": ["O", "O", "O", "O", "O", "O", "O", "O", "O", "O", "O", "O", "Ga", "Ga", "Ga", "Sc", "La", "La", "La", "La"], "cell": [[5.723, 0.0, 0.0], [0.0, 5.723, 0.0], [0.0, 0.0, 7.738906]], "positions": [[1.287675, 1.573825, -0.193475], [4.149175, 1.287675, 0.193475], [1.573825, 4.435325, -0.193475], [4.435325, 4.149175, 0.193475], [0.286146, 0.0, 1.934727], [2.575354, 2.8615, 1.934727], [1.287675, 1.573825, 4.062928], [4.149175, 1.287675, 3.675978], [1.573825, 4.435325, 4.062928], [4.435325, 4.149175, 3.675978], [-0.286146, 0.0, 5.80418], [3.147646, 2.8615, 5.80418], [0.0, 0.0, 0.0], [2.8615, 2.8615, 0.0], [0.0, 0.0, 3.869453], [2.8615, 2.8615, 3.869453], [2.8615, 0.0, 1.934727], [0.0, 2.8615, 1.934727], [2.8615, 0.0, 5.80418], [0.0, 2.8615, 5.80418]]}, "structure_after_relaxing_A": {"symbols": ["O", "O", "O", "O", "O", "O", "O", "O", "O", "O", "O", "O", "Ga", "Ga", "Ga", "Sc", "La", "La", "La", "La"], "cell": [[5.723, 0.0, 0.0], [0.0, 5.723, 0.0], [0.003593, -0.029261, 7.69555]], "positions": [[1.261104, 1.572243, 7.366306], [4.135448, 1.247196, 0.337169], [1.591144, 4.446543, 7.35838], [4.465489, 4.121496, 0.329244], [0.474578, 0.109112, 1.904661], [2.412433, 2.964101, 1.848104], [1.188834, 1.599167, 4.160545], [4.125454, 1.173921, 3.529524], [1.601139, 4.519818, 4.166026], [4.537759, 4.094572, 3.535005], [5.252015, -0.138373, 5.790889], [3.314159, 2.729638, 5.847446], [-0.0, -0.0, 0.0], [2.8615, 2.8615, -0.0], [0.001796, -0.01463, 3.847775], [2.863296, 2.84687, 3.847775], [2.906505, -0.194388, 1.891721], [-0.027665, 2.639109, 1.895885], [2.820087, 0.165127, 5.803828], [0.031257, 3.05463, 5.799665]]}}, {"material": "LaScO₃", "is_an_ordered_model_of_an_alloy": false, "strains_along_the_cell_vectors_in_the_plane_percent": [-0.17, -0.17], "principal_strains_in_the_plane_percent": [-0.17, -0.17], "strain_along_the_growth_percent": 0.03, "mean_bonds_A": {"Sc–O": 2.102}, "mean_B_O_B_angles_degrees": {"in the plane": 149.2, "across the plane": 147.8}, "electronic_permittivity_r2scan": 4.64, "share_of_exact_exchange": 0.216, "orbitals_of_the_edges_r2scan": {"valence": {"O 2p": 0.96, "La 5p": 0.011, "La 5d": 0.019, "La 4f": 0.006}, "conduction": {"O 2p": 0.022, "Sc 3d": 0.63, "La 5d": 0.1, "La 4f": 0.247}}, "gap_eV": {"r²SCAN": 4.442, "HSE06": 5.779, "dielectric-dependent hybrid": 6.176, "that hybrid with spin–orbit coupling": 6.173}, "structure_before_relaxing_A": {"symbols": ["O", "O", "O", "O", "O", "O", "O", "O", "O", "O", "O", "O", "Sc", "Sc", "Sc", "Sc", "La", "La", "La", "La"], "cell": [[5.723, 0.0, 0.0], [0.0, 5.723, 0.0], [0.0, 0.0, 8.115496]], "positions": [[1.287675, 1.573825, -0.202905], [4.149175, 1.287675, 0.202905], [1.573825, 4.435325, -0.202905], [4.435325, 4.149175, 0.202905], [0.286126, 0.0, 2.028874], [2.575374, 2.8615, 2.028874], [1.287675, 1.573825, 4.260653], [4.149175, 1.287675, 3.854844], [1.573825, 4.435325, 4.260653], [4.435325, 4.149175, 3.854844], [-0.286126, 0.0, 6.086622], [3.147626, 2.8615, 6.086622], [0.0, 0.0, 0.0], [2.8615, 2.8615, 0.0], [0.0, 0.0, 4.057748], [2.8615, 2.8615, 4.057748], [2.8615, 0.0, 2.028874], [0.0, 2.8615, 2.028874], [2.8615, 0.0, 6.086622], [0.0, 2.8615, 6.086622]]}, "structure_after_relaxing_A": {"symbols": ["O", "O", "O", "O", "O", "O", "O", "O", "O", "O", "O", "O", "Sc", "Sc", "Sc", "Sc", "La", "La", "La", "La"], "cell": [[5.723, 0.0, 0.0], [0.0, 5.723, 0.0], [0.0, 0.0, 8.109159]], "positions": [[1.178009, 1.689717, 7.68645], [4.039509, 1.171783, 0.422709], [1.683491, 4.551217, 7.68645], [4.544991, 4.033283, 0.422709], [0.559468, 0.171918, 2.02729], [2.302032, 3.033418, 2.02729], [1.178009, 1.689717, 4.477288], [4.039509, 1.171783, 3.631871], [1.683491, 4.551217, 4.477288], [4.544991, 4.033283, 3.631871], [5.163532, -0.171918, 6.081869], [3.420968, 2.689582, 6.081869], [0.0, 0.0, 0.0], [2.8615, 2.8615, 0.0], [-0.0, -0.0, 4.054579], [2.8615, 2.8615, 4.054579], [2.916551, -0.227477, 2.02729], [-0.055051, 2.634023, 2.02729], [2.806449, 0.227477, 6.081869], [0.055051, 3.088977, 6.081869]]}}], "superlattice": {"thicknesses_A": {"LaGa₀.₇₅Sc₀.₂₅O₃": 21.2, "LaScO₃": 26.4}, "atoms_held": [1, 3, 6, 8, 11, 14, 17, 20, 23, 26, 29, 31, 34, 36, 39, 42, 45, 48, 51, 53, 56, 59, 63, 66, 70, 73, 76, 79, 82, 85, 89, 92, 95, 98, 102, 105, 108, 111, 115, 118], "structure_before_relaxing_A": {"symbols": ["O", "O", "O", "O", "O", "O", "O", "O", "O", "O", "O", "O", "O", "O", "O", "O", "O", "O", "O", "O", "O", "O", "O", "O", "O", "O", "O", "O", "O", "O", "O", "O", "O", "Ga", "Ga", "Ga", "Ga", "Ga", "Ga", "Ga", "Ga", "Sc", "Sc", "Sc", "La", "La", "La", "La", "La", "La", "La", "La", "La", "La", "La", "O", "O", "O", "O", "O", "O", "O", "O", "O", "O", "O", "O", "O", "O", "O", "O", "O", "O", "O", "O", "O", "O", "O", "O", "O", "O", "O", "O", "O", "O", "O", "O", "O", "O", "O", "O", "O", "O", "O", "Sc", "Sc", "Sc", "Sc", "Sc", "Sc", "Sc", "Sc", "Sc", "Sc", "Sc", "Sc", "Sc", "La", "La", "La", "La", "La", "La", "La", "La", "La", "La", "La", "La", "La"], "cell": [[5.723, 0.0, 0.0], [0.0, 5.723, 0.0], [0.009881, -0.080468, 47.517529]], "positions": [[1.267392, 1.521036, 47.188285], [1.261104, 1.572243, 7.366306], [1.264697, 1.542982, 15.061856], [4.139041, 1.217935, 8.032719], [4.142634, 1.188674, 15.728269], [1.597432, 4.395336, 47.180359], [1.591144, 4.446543, 7.35838], [1.594737, 4.417282, 15.05393], [4.469082, 4.092235, 8.024794], [4.472675, 4.062974, 15.720344], [0.474578, 0.109112, 1.904661], [0.478171, 0.079851, 9.600211], [0.481764, 0.05059, 17.295761], [2.412433, 2.964101, 1.848104], [2.416026, 2.93484, 9.543654], [2.419619, 2.905579, 17.239204], [1.188834, 1.599167, 4.160545], [1.192427, 1.569906, 11.856095], [1.19602, 1.540645, 19.551645], [4.125454, 1.173921, 3.529524], [4.129047, 1.14466, 11.225074], [4.13264, 1.115399, 18.920624], [1.601139, 4.519818, 4.166026], [1.604732, 4.490557, 11.861576], [1.608325, 4.461296, 19.557126], [4.537759, 4.094572, 3.535005], [4.541352, 4.065311, 11.230555], [4.544945, 4.03605, 18.926105], [5.252015, 5.584627, 5.790889], [5.255608, 5.555366, 13.486439], [3.314159, 2.729638, 5.847446], [3.317752, 2.700377, 13.542996], [3.321345, 2.671116, 21.238546], [0.0, -0.0, 0.0], [0.003593, 5.693739, 7.69555], [0.007186, 5.664478, 15.3911], [2.865093, 2.832239, 7.69555], [2.868686, 2.802978, 15.3911], [0.001796, 5.70837, 3.847775], [0.005389, 5.679109, 11.543325], [0.008982, 5.649848, 19.238875], [2.863296, 2.84687, 3.847775], [2.866889, 2.817609, 11.543325], [2.870482, 2.788348, 19.238875], [2.906505, 5.528612, 1.891721], [2.910098, 5.499351, 9.587271], [2.913691, 5.47009, 17.282821], [5.695335, 2.639109, 1.895885], [5.698928, 2.609848, 9.591435], [5.702521, 2.580587, 17.286985], [2.820087, 0.165127, 5.803828], [2.82368, 0.135866, 13.499378], [0.031257, 3.05463, 5.799665], [0.03485, 3.025369, 13.495215], [0.038443, 2.996108, 21.190765], [1.18789, 1.609249, 22.767343], [1.18789, 1.609249, 30.876502], [1.18789, 1.609249, 38.985661], [4.04939, 1.091315, 23.612761], [4.04939, 1.091315, 31.72192], [4.04939, 1.091315, 39.831079], [4.039509, 1.171783, 0.422709], [1.693372, 4.470749, 22.767343], [1.693372, 4.470749, 30.876502], [1.693372, 4.470749, 38.985661], [4.554872, 3.952815, 23.612761], [4.554872, 3.952815, 31.72192], [4.554872, 3.952815, 39.831079], [4.544991, 4.033283, 0.422709], [0.569349, 0.09145, 25.217342], [0.569349, 0.09145, 33.326501], [0.569349, 0.09145, 41.43566], [2.311913, 2.95295, 25.217342], [2.311913, 2.95295, 33.326501], [2.311913, 2.95295, 41.43566], [1.18789, 1.609249, 27.66734], [1.18789, 1.609249, 35.776499], [1.18789, 1.609249, 43.885658], [4.04939, 1.091315, 26.821923], [4.04939, 1.091315, 34.931082], [4.04939, 1.091315, 43.040241], [1.693372, 4.470749, 27.66734], [1.693372, 4.470749, 35.776499], [1.693372, 4.470749, 43.885658], [4.554872, 3.952815, 26.821923], [4.554872, 3.952815, 34.931082], [4.554872, 3.952815, 43.040241], [5.173413, 5.470614, 21.162762], [5.173413, 5.470614, 29.271921], [5.173413, 5.470614, 37.38108], [5.173413, 5.470614, 45.490239], [3.430849, 2.609114, 29.271921], [3.430849, 2.609114, 37.38108], [3.430849, 2.609114, 45.490239], [0.009881, 5.642532, 23.190052], [0.009881, 5.642532, 31.299211], [0.009881, 5.642532, 39.40837], [2.871381, 2.781032, 23.190052], [2.871381, 2.781032, 31.299211], [2.871381, 2.781032, 39.40837], [2.8615, 2.8615, 0.0], [0.009881, 5.642532, 27.244631], [0.009881, 5.642532, 35.35379], [0.009881, 5.642532, 43.462949], [2.871381, 2.781032, 27.244631], [2.871381, 2.781032, 35.35379], [2.871381, 2.781032, 43.462949], [2.926432, 5.415055, 25.217342], [2.926432, 5.415055, 33.326501], [2.926432, 5.415055, 41.43566], [5.67783, 2.553555, 25.217342], [5.67783, 2.553555, 33.326501], [5.67783, 2.553555, 41.43566], [2.81633, 0.147009, 21.162762], [2.81633, 0.147009, 29.271921], [2.81633, 0.147009, 37.38108], [2.81633, 0.147009, 45.490239], [0.064932, 3.008509, 29.271921], [0.064932, 3.008509, 37.38108], [0.064932, 3.008509, 45.490239]]}, "structure_after_relaxing_A": {"symbols": ["O", "O", "O", "O", "O", "O", "O", "O", "O", "O", "O", "O", "O", "O", "O", "O", "O", "O", "O", "O", "O", "O", "O", "O", "O", "O", "O", "O", "O", "O", "O", "O", "O", "Ga", "Ga", "Ga", "Ga", "Ga", "Ga", "Ga", "Ga", "Sc", "Sc", "Sc", "La", "La", "La", "La", "La", "La", "La", "La", "La", "La", "La", "O", "O", "O", "O", "O", "O", "O", "O", "O", "O", "O", "O", "O", "O", "O", "O", "O", "O", "O", "O", "O", "O", "O", "O", "O", "O", "O", "O", "O", "O", "O", "O", "O", "O", "O", "O", "O", "O", "O", "Sc", "Sc", "Sc", "Sc", "Sc", "Sc", "Sc", "Sc", "Sc", "Sc", "Sc", "Sc", "Sc", "La", "La", "La", "La", "La", "La", "La", "La", "La", "La", "La", "La", "La"], "cell": [[5.723, 0.0, 0.0], [0.0, 5.723, 0.0], [0.009881, -0.080468, 47.517529]], "positions": [[1.207639, 1.513195, 47.089188], [1.261104, 1.572243, 7.366306], [1.268622, 1.537865, 15.058226], [4.139041, 1.217935, 8.032719], [4.148416, 1.189767, 15.721137], [1.609577, 4.44025, 47.068181], [1.591144, 4.446543, 7.35838], [1.591706, 4.413168, 15.050427], [4.469082, 4.092235, 8.024794], [4.471133, 4.064403, 15.714674], [0.510903, 0.109726, 1.878533], [0.478171, 0.079851, 9.600211], [0.492691, 0.048817, 17.296335], [2.362118, 2.992174, 1.882493], [2.416026, 2.93484, 9.543654], [2.412418, 2.902387, 17.235431], [1.19438, 1.59102, 4.166848], [1.192427, 1.569906, 11.856095], [1.204627, 1.534111, 19.574581], [4.134785, 1.174919, 3.506915], [4.129047, 1.14466, 11.225074], [4.140005, 1.122168, 18.878592], [1.60071, 4.519989, 4.189984], [1.604732, 4.490557, 11.861576], [1.603089, 4.453752, 19.579169], [4.540506, 4.095336, 3.514562], [4.541352, 4.065311, 11.230555], [4.535731, 4.039737, 18.888547], [5.246861, 5.583522, 5.787002], [5.255608, 5.555366, 13.486439], [3.320315, 2.729771, 5.850128], [3.317752, 2.700377, 13.542996], [3.40044, 2.625576, 21.220832], [-0.007349, -0.016057, -0.068808], [0.003593, 5.693739, 7.69555], [0.010235, 5.662846, 15.389121], [2.865093, 2.832239, 7.69555], [2.867346, 2.801761, 15.38941], [0.012676, 5.70155, 3.837581], [0.005389, 5.679109, 11.543325], [-0.005971, 5.649343, 19.231953], [2.861863, 2.849033, 3.85419], [2.866889, 2.817609, 11.543325], [2.885318, 2.790529, 19.233693], [2.916539, 5.522957, 1.892384], [2.910098, 5.499351, 9.587271], [2.918547, 5.470641, 17.271454], [5.706845, 2.612105, 1.891516], [5.698928, 2.609848, 9.591435], [5.702814, 2.579497, 17.275787], [2.821212, 0.164961, 5.809271], [2.82368, 0.135866, 13.499378], [0.034993, 3.056054, 5.800546], [0.03485, 3.025369, 13.495215], [0.046829, 3.015032, 21.174381], [1.172431, 1.629168, 22.798848], [1.18789, 1.609249, 30.876502], [1.189223, 1.606826, 38.982434], [4.038314, 1.088969, 23.621752], [4.04939, 1.091315, 31.72192], [4.050273, 1.092967, 39.830336], [4.134738, 1.180639, 0.301863], [1.69762, 4.486188, 22.794631], [1.693372, 4.470749, 30.876502], [1.691384, 4.469891, 38.982062], [4.557101, 3.958608, 23.608692], [4.554872, 3.952815, 31.72192], [4.553102, 3.953877, 39.832123], [4.536301, 4.096943, 0.287537], [0.56645, 0.099724, 25.227339], [0.569349, 0.09145, 33.326501], [0.566829, 0.092512, 41.435525], [2.30753, 2.961739, 25.238216], [2.311913, 2.95295, 33.326501], [2.308909, 2.953089, 41.424007], [1.190328, 1.610839, 27.676659], [1.18789, 1.609249, 35.776499], [1.1778, 1.615089, 43.868991], [4.051587, 1.100335, 26.829337], [4.04939, 1.091315, 34.931082], [4.04228, 1.080494, 43.038155], [1.689852, 4.473789, 27.677443], [1.693372, 4.470749, 35.776499], [1.696373, 4.472569, 43.868946], [4.551186, 3.961084, 26.827672], [4.554872, 3.952815, 34.931082], [4.557068, 3.95051, 43.053005], [5.21508, 5.510089, 21.159266], [5.171141, 5.472267, 29.276338], [5.173413, 5.470614, 37.38108], [5.210837, 5.493008, 45.513894], [3.432671, 2.611531, 29.277733], [3.430849, 2.609114, 37.38108], [3.410666, 2.608987, 45.443437], [0.013515, 5.654672, 23.199034], [0.009881, 5.642532, 31.299211], [0.009138, 5.642416, 39.408146], [2.858889, 2.784644, 23.222883], [2.871381, 2.781032, 31.299211], [2.871162, 2.7809, 39.403557], [2.878011, 2.857997, -0.088785], [0.008715, 5.648155, 27.252298], [0.009881, 5.642532, 35.35379], [0.012185, 5.644018, 43.467643], [2.871072, 2.786614, 27.256737], [2.871381, 2.781032, 35.35379], [2.861358, 2.774406, 43.440989], [2.923564, 5.421526, 25.230409], [2.926432, 5.415055, 33.326501], [2.923573, 5.413828, 41.43132], [5.675116, 2.559568, 25.224685], [5.67783, 2.553555, 33.326501], [5.675198, 2.551482, 41.43732], [2.818818, 0.135104, 21.182957], [2.815903, 0.150318, 29.277443], [2.81633, 0.147009, 37.38108], [2.815744, 0.124203, 45.479861], [0.06502, 3.012174, 29.276583], [0.064932, 3.008509, 37.38108], [0.053625, 3.004006, 45.493609]]}}, "run_times": ["r²SCAN relaxation of a strained layer in the DFT code, 4 runs (20 atoms): 24 to 100 s each on 16 vCPUs (AMD EPYC, Intel Xeon).", "r²SCAN bands and permittivity of a strained layer in the DFT code, 2 runs (20 atoms): 106 to 116 s each on 16 vCPUs (AMD EPYC, Intel Xeon).", "r²SCAN, HSE06, dielectric-dependent hybrid and spin–orbit levels of a strained layer in the DFT code, 2 runs (20 atoms): 295 to 303 s each on 16 vCPUs (AMD EPYC, Intel Xeon).", "r²SCAN relaxation of the superlattice (120 atoms): 769 s on 16 vCPUs (Intel Xeon)."]}